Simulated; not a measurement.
{"formula": "NiRhAs", "space_group": "P4/nmm", "property": "electric field gradients and quadrupole couplings", "method": {"name": "r²SCAN", "program": "our DFT code", "known_error": "In our tests on 74 crystals, 83 quadrupole couplings of various elements lay typically 10% from the measured ones, and within 25% four times in five, though small ones can be far off."}, "notes": ["The gradients are for atoms at rest. Vzz is the tensor's principal value of largest size. A coupling is the size of eQVzz/h, for the isotope's tabulated quadrupole moment Q (Stone, IAEA, INDC(NDS)-0833, 2021).", "The gradient at Ni is less sure than the known error says. In our repeats of gradients over 0.3 × 10²¹ V/m² that passed our other checks, our DFT code's and VASP's sizes differed by over a quarter at 17 of 48 sites of Ni and 12 of 44 of Ir, against 4% of all others."], "caution": "Some of these results are doubtful; see the notes after them.", "structure": {"origin_choice": 2, "cell": {"a": 3.586, "c": 6.105}, "sites": [["Ni", "2a", 0.75, 0.25, 0], ["Rh", "2c", 0.25, 0.25, 0.3617], ["As", "2c", 0.25, 0.25, 0.7493]], "relaxed_in": "r²SCAN", "starting_structure": "a measured one from the Crystallography Open Database"}, "values": {"sites": {"Ni": {"Vzz_1e21_V_per_m2": 1.29, "asymmetry": 0.0, "isotope": "61Ni", "quadrupole_coupling_size_MHz": 5.07, "highest_NQR_line_MHz": 2.54}, "Rh": {"Vzz_1e21_V_per_m2": -0.62, "asymmetry": 0.0}, "As": {"Vzz_1e21_V_per_m2": -4.38, "asymmetry": 0.0, "Vzz_axis": "along c (towards a neighbouring Rh)", "isotope": "75As", "quadrupole_coupling_size_MHz": 32.9, "highest_NQR_line_MHz": 16.5}}}, "ground_state": {"method": "r²SCAN", "program": "our DFT code", "energy_above_hull_meV_per_atom": 0, "magnetic_order": "none"}, "notes_on_the_results": {"notes": ["By Löwdin's projections, As's p orbital along the axis of Vzz holds 1.23 electrons, and the two across it 1.20 each on average. These counts move charge from anions to cations, so they compare only between sites with like neighbours, and to about 0.03 electron. So small an imbalance says little about the gradient.", "At Ni and Rh, a coarser mesh of k-points may change the gradient by up to a quarter, or by 0.04 × 10²¹ V/m² where it is small."]}, "run_times": {"this_property": ["Our DFT code, r²SCAN single point with electric field gradients (6 atoms, 5,054 k-points): 6 s on 16 vCPUs (AMD EPYC).", "Our DFT code, r²SCAN single point with electric field gradients (6 atoms, 2,268 k-points): 11 s on 4 vCPUs (AMD EPYC).", "Our DFT code, r²SCAN single point (6 atoms, 1,152 k-points): 10 s on 4 vCPUs (AMD EPYC).", "Together these used 3.0 vCPU-minutes."]}}